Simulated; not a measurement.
{"formula": "La2Rh3AuAs4", "space_group": "P-4m2", "property": "Mössbauer parameters", "of": {"nucleus": "197Au"}, "method": {"name": "r²SCAN", "program": "dft", "known_error": "Those of linear gold(I) were 11 to 38% too small, and those of square-planar gold(III) up to 1.9 mm/s off, most of all where the measured one is near zero."}, "notes": ["Spin–orbit coupling is left out, which can move the gradients at and beside Au. In our tests it moved some heavy elements' by next to nothing, and Bi's in Bi₂Se₃ by over half."], "structure": {"cell": {"a": 4.405, "c": 9.925}, "sites": [["La", "2g", 0, 0.5, 0.256], ["Rh", "1a", 0, 0, 0], ["Rh", "2g", 0, 0.5, 0.6114], ["Au", "1b", 0.5, 0.5, 0], ["As", "1c", 0.5, 0.5, 0.5], ["As", "1d", 0, 0, 0.5], ["As", "2g", 0, 0.5, 0.8575]], "relaxed_in": "r²SCAN", "starting_structure": "a calculated one from the Alexandria database"}, "values": {"sites": {"Au": {"isomer_shift_mm_per_s": null, "quadrupole_splitting_mm_per_s": -0.31, "Vzz_1e21_V_per_m2": -2.91, "asymmetry": 0, "Vzz_axis": "along c"}}}, "ground_state": {"method": "r²SCAN", "program": "dft", "energy_above_hull_meV_per_atom": 50, "magnetic_order": "none"}, "notes_on_the_results": {"notes": ["The parameters are for atoms at rest. Velocities are for the γ ray of 77.3 keV. The splitting has the sign of eQVzz, for the ground level's tabulated quadrupole moment Q of +547 mb (Stone, IAEA, INDC(NDS)-0833, 2021).", "At Au the isomer shift comes out as +1.06 mm/s.", "By Löwdin's projections in the DFT code, Au's d orbitals hold 9.59 electrons, and dxy + dx²−y² − (dxz + dyz)/2 − dz² is +0.03, with z along the axis of Vzz. These counts move charge from anions to cations, so they compare only between sites with like neighbours, and to about 0.03 electron. A positive imbalance makes Vzz more positive, but uneven p orbitals, which aren't counted, often outweigh it.", "The isomer shift is against a source in Pt, from the density at the nucleus by a straight line that is fitted to the measured shifts of 12 sites. It misses those by nearly a fifth of their range, so the shift isn't given as a value."]}, "run_times": {"this_property": ["r²SCAN single point with electric field gradients (10 atoms, 2,028 k-points): 2.4 min on 4 vCPUs (Intel Xeon).", "r²SCAN single point with electric field gradients on a coarser k-mesh as a check (10 atoms, 968 k-points): 87 s on 4 vCPUs (Intel Xeon).", "r²SCAN single point (10 atoms, 486 k-points): 63 s on 4 vCPUs (AMD EPYC).", "Together these used 20 vCPU-minutes."]}}